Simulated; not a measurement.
{"formula": "Ba2Eu3Si7", "space_group": "P-62m", "property": "relaxed structure and formation energy", "method": {"name": "r²SCAN", "program": "dft", "known_error": "On alloys and other crystals with few anions or none in our tests, it missed measured formation enthalpies by 0.05 eV per atom and volumes by 1.5% on average. Its competing phases and elements may have used one too. Put on one zero, their energies agreed within 0.13 meV per atom in nine of ten, but about one magnetic run in fifty ended in another state."}, "notes": ["A learned potential took the relaxation's first steps, and DFT finished it. No distortion of lower symmetry was looked for, except any that an order of spins or orbitals brings, so the crystal may be unstable against one.", "The hull is built from a list of measured and predicted phases of these elements, in the same method. Most of those were relaxed by a learned potential and then loosely by DFT, which in a few left the potential's cell as it was.", "The states at the Fermi level are averaged over about 0.1 eV.", "A label such as Si1 counts that element's sites, in the structure's order.", "Our list of phases has no other structure of this formula, so none was compared.", "r²SCAN puts Eu's filled 4f levels too high, which narrows the gap of a compound of divalent Eu or closes it, and its volume can be 5% too small.", "r²SCAN can choose the wrong magnetic order in a metal."], "values": {"formation_energy_eV_per_atom": -0.586, "energy_above_hull_meV_per_atom": 0, "cohesive_energy_eV_per_atom": 4.19, "band_gap_eV": 0.0, "states_at_fermi_level_per_eV_per_atom": 0.43, "unenhanced_sommerfeld_coefficient_mJ_per_K2_per_mol_of_atoms": 1.02, "density_g_per_cm3": 5.06, "volume_Å3_per_atom": 25.38, "magnetic_order": "antiferromagnetic", "kind_of_order_is_decided_in_this_method": true, "net_moment_μB_per_formula_unit": 0.0, "dimensions_of_bonding": 3, "is_polar": false, "nearest_neighbours_Å": {"Si–Si": 2.38, "Eu–Si": 3.11, "Ba–Si": 3.49}, "neighbours": {"Ba": "9 Si (3 at 3.49 and 6 at 3.50 Å), 6 Eu at 4.07 Å and 2 Ba at 4.11 Å", "Eu": "9 Si at 3.11 to 3.23 Å, 4 Eu (2 at 4.05 and 2 at 4.11 Å) and 4 Ba at 4.07 Å", "Si1": "3 Si at 2.38 Å and 6 Eu at 3.11 Å", "Si2": "3 Si (1 at 2.38 and 2 at 2.44 Å), 4 Eu at 3.13 Å and 2 Ba at 3.49 Å", "Si3": "2 Si at 2.44 Å (115° apart), 3 Eu (1 at 3.22 and 2 at 3.23 Å) and 4 Ba at 3.50 Å"}, "lowest_mixture_of_other_formulas": [{"formula": "Eu3Si4", "space_group": "Immm", "share_of_atoms": 0.486, "formation_energy_eV_per_atom": -0.644, "structure_is_from": "Alexandria"}, {"formula": "Ba3Si4", "space_group": "P4_2/mnm", "share_of_atoms": 0.389, "formation_energy_eV_per_atom": -0.513, "structure_is_from": "the Materials Project"}, {"formula": "EuSi2", "space_group": "I4_1/amd", "share_of_atoms": 0.125, "formation_energy_eV_per_atom": -0.571, "structure_is_from": "the Materials Project"}], "energy_above_that_mixture_meV_per_atom": -2}, "structure": {"cell": {"a": 9.246, "c": 4.113}, "sites": [["Ba", "2c", "1/3", "2/3", 0], ["Eu", "3g", 0.2529, 0, 0.5], ["Si", "1a", 0, 0, 0], ["Si", "3f", 0.7426, 0, 0], ["Si", "3g", 0.6015, 0, 0.5]], "relaxed_in": "r²SCAN", "before_relaxation": {"source": "a calculated one from the Materials Project", "space_group": "P-62m", "cell": {"a": 9.285, "c": 4.107}, "sites": [["Ba", "2c", "1/3", "2/3", 0], ["Eu", "3g", 0.2538, 0, 0.5], ["Si", "1a", 0, 0, 0], ["Si", "3f", 0.7431, 0, 0], ["Si", "3g", 0.6017, 0, 0.5]]}}, "notes_on_the_results": {"notes": ["The formation energy is relative to bcc Ba, distorted bcc Eu (antiferromagnetic in r²SCAN) and diamond Si.", "The relaxed crystal is itself among the listed phases, one from the Materials Project, and the Materials Project or the COD lists a sample in its space group."]}, "run_times": {"relaxation_and_ground_state": ["r²SCAN single point, 2 runs (12 atoms, spin-polarised): 22 s (54 k-points) and 34 s (250 k-points, light settings) on 4 vCPUs (AMD EPYC).", "r²SCAN single point, 10 runs (spin-polarised): from 16 s (12 atoms, 360 k-points, light settings) to 57 s (24 atoms, 180 k-points, light settings) on 16 vCPUs (AMD EPYC), summing to 5.6 min.", "r²SCAN relaxation, 2 runs (spin-polarised): 21 s (12 atoms, 144 k-points, 5 steps) and 55 s (24 atoms, 162 k-points, 3 steps) on 16 vCPUs (AMD EPYC).", "r²SCAN single point with band energies (24 atoms, 162 k-points, bands at 60 k-points, spin-polarised): 2.0 min on 16 vCPUs (AMD EPYC).", "Together these used 2.4 vCPU-hours."]}}